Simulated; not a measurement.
{"formula": "NiTa4Te4", "space_group": "Pbam", "property": "band gap", "method": {"name": "HSE06, without phonons or spin–orbit coupling", "program": "dft", "known_error": "In our tests HSE06 left no gap in two magnets that are measured to have one of about 1 eV or more."}, "notes": ["The calculation keeps the crystal's symmetry, so it could miss a gap that needs orbitals or charges to order, or atoms to pair.", "An atomic sphere holds only a third to three quarters of a 4d or 5d ion's spin."], "caution": "Some of these results are doubtful; see the notes after them.", "values": {"band_gap_eV": 0.0, "sizes_of_the_largest_moments_within_atomic_spheres_μB": {"Ni": 0.49, "Ta": 0.15}}, "structure": {"cell": {"a": 10.655, "b": 18.368, "c": 4.728}, "sites": [["Ni", "4e", 0, 0, 0.2501], ["Ta", "4g", 0.0621, 0.1204, 0], ["Ta", "4g", 0.2096, 0.9657, 0], ["Ta", "4h", 0.1046, 0.8902, 0.5], ["Ta", "4h", 0.1911, 0.061, 0.5], ["Te", "4g", 0.1703, 0.605, 0], ["Te", "4g", 0.1777, 0.8122, 0], ["Te", "4h", 0.1021, 0.2078, 0.5], ["Te", "4h", 0.1416, 0.4387, 0.5]], "relaxed_in": "r²SCAN+rVV10", "starting_structure": "a calculated one from the Materials Project"}, "ground_state": {"method": "r²SCAN+rVV10", "program": "dft", "energy_above_hull_meV_per_atom": 0, "band_gap_eV": 0.0, "band_gap_with_spin_orbit_eV": 0.0, "magnetic_order": "ferromagnetic", "kind_of_order_is_decided_in_this_method": false}, "notes_on_the_results": {"notes": ["Neither spin has a gap at the Fermi level in HSE06.", "HSE06's state is the lower of two that were found with the d or f orbitals filled differently, by 3 meV per atom.", "HSE06's run for the gap ends with other moments than the ground state's: the net moment per formula unit goes from 0.41 to 1.33 μB and the moment on one Ni goes from 0.13 to 0.49 μB.", "The remaining notes are on the crystal's structure and ground state.", "The magnetic order is undecided, since the lowest states are too close to rank with confidence. DFT often gives a metal weak moments that the real one lacks, so this one's may not be real."]}, "run_times": {"this_property": ["HSE06 single point with band energies, 2 runs (36 atoms, 6 k-points, bands at 11 k-points, spin-polarised): 3.6 to 5.5 min each on 32 vCPUs (AMD EPYC).", "PBEsol+U single point, 2 runs (36 atoms, 4 k-points, spin-polarised): 26 to 27 s each on 4 vCPUs (AMD EPYC).", "PBEsol+U search for the lowest filling of the orbitals (36 atoms, 4 k-points, spin-polarised, light settings): 4.4 min on 4 vCPUs (AMD EPYC).", "Together these used 5.2 vCPU-hours."]}}